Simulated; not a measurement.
{"formula": "Li2PaRuO6", "space_group": "R-3", "property": "electric field gradients and quadrupole couplings", "method": {"name": "r²SCAN", "program": "dft", "known_error": "In our tests on 74 crystals, none a known magnet or with a U, 83 quadrupole couplings lay typically 10% from the measured ones, but small ones can be far off, and in four salts with nearly degenerate d orbitals Fe's Mössbauer splittings were mostly 1.6 to 3 times too large."}, "notes": ["The gradients are for atoms at rest. Vzz is the tensor's principal value of largest size. A coupling is the size of eQVzz/h, for the isotope's tabulated quadrupole moment Q (Stone, IAEA, INDC(NDS)-0833, 2021).", "Spin–orbit coupling is left out, which can move the gradients at and beside Pa. In our tests it moved some heavy elements' by next to nothing, and Bi's in Bi₂Se₃ by over half.", "The gradients are those of the magnetic state, whose order, uneven filling of the orbitals or slight distortion can give a site a gradient or an asymmetry that the structure's symmetry forbids. Where it makes a site's atoms differ, the largest is given. An NQR line leaves out the hyperfine field of that order, which would split it.", "The remaining notes are on the crystal's structure and ground state.", "Few compounds of Pa have been made, so a missing competing phase is likelier than usual.", "A non-collinear magnetic order, of which none was calculated, may be lower.", "The magnetic orders were compared without spin–orbit coupling, which is strong on Ru, and can change which is lowest.", "r²SCAN can choose the wrong magnetic order, or give one to a crystal that really has none."], "caution": "The crystal's structure or ground state is in some doubt; see the notes after the results.", "values": {"sites": {"Li": {"Vzz_1e21_V_per_m2": 0.166, "asymmetry": 0.01, "Vzz_axis": "along c", "isotope": "7Li", "quadrupole_coupling_size_MHz": 0.161, "highest_NQR_line_MHz": 0.08}, "Pa": {"Vzz_1e21_V_per_m2": null}, "Ru": {"Vzz_1e21_V_per_m2": -0.34, "asymmetry": 0.69, "isotope": "101Ru", "quadrupole_coupling_size_MHz": 3.76, "highest_NQR_line_MHz": 1.05}, "O": {"Vzz_1e21_V_per_m2": 6.19, "asymmetry": 0.15, "isotope": "17O", "quadrupole_coupling_size_MHz": 3.83, "highest_NQR_line_MHz": 1.14}}}, "structure": {"cell": {"a": 5.133, "c": 15.035}, "sites": [["Li", "6c", 0, 0, 0.2029], ["Pa", "3a", 0, 0, 0], ["Ru", "3b", 0, 0, 0.5], ["O", "18f", 0.0089, 0.3696, 0.2406]], "relaxed_in": "r²SCAN", "starting_structure": "a calculated one from the Alexandria database"}, "ground_state": {"method": "r²SCAN", "program": "dft", "energy_above_hull_meV_per_atom": 47, "magnetic_order": "antiferromagnetic"}, "notes_on_the_results": {"notes": ["In 10²¹ V/m², Vzz comes out as −56.0 (asymmetry 0.00) at Pa. That isn't given as a value, since the f shell may be partly filled, and this calculation can't be relied on for which of its orbitals are filled.", "The remaining notes are on the crystal's structure and ground state.", "Without a U, the gap in r²SCAN of a compound with moments on an open d shell can be several times too narrow."]}, "run_times": {"this_property": ["r²SCAN single point with electric field gradients (20 atoms, 192 k-points, spin-polarised): 21 s on 16 vCPUs (AMD EPYC)."]}}